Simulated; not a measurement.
{"formula": "TaVCoPt", "space_group": "Pmmm", "property": "altermagnetism and spin splitting", "method": {"name": "r²SCAN", "program": "dft", "known_error": "Its classing of a given order agreed with a second analysis for all 137 antiferromagnets in our tests, so it is as sure as the calculated order and structure."}, "notes": ["The values leave out spin–orbit coupling.", "The remaining notes are on the crystal's structure and ground state.", "r²SCAN puts the magnetic metals Cr, Fe and Co too low in energy beside many of their compounds, so one that has been made can seem unstable, most of all where that element is among its competing phases.", "r²SCAN can give a metal moments that are too large, or that the real one lacks, and can choose the wrong order."], "caution": "The crystal's structure or ground state is in some doubt; see the notes after the results.", "values": {"is_altermagnet": false, "largest_spin_moment_within_a_sphere_μB": 1.21}, "structure": {"cell": {"a": 3.801, "b": 3.82, "c": 3.908}, "sites": [["Ta", "1a", 0, 0, 0], ["V", "1d", 0.5, 0, 0.5], ["Co", "1f", 0.5, 0.5, 0], ["Pt", "1g", 0, 0.5, 0.5]], "relaxed_in": "r²SCAN", "starting_structure": "a calculated one from the Alexandria database"}, "ground_state": {"method": "r²SCAN", "program": "dft", "energy_above_hull_meV_per_atom": 67, "magnetic_order": "antiferromagnetic"}, "notes_on_the_results": {"notes": ["In the calculated order, spins are opposed in half of the Co–V pairs at 2.73 Å and in none of the Co–Co pairs at 3.80 Å. The real crystal's pattern can be another.", "It isn't an altermagnet, since a translation takes one spin's atoms to the other's, which makes the two spins' bands the same at every k-point. None of the orders that were searched is one.", "The remaining notes are on the crystal's structure and ground state.", "In its magnetic order, a distortion shifts atoms by up to 0.04 Å, which is averaged out in the structure that is given."]}}